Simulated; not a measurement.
{"formula": "BaGa4O7", "space_group": "Pmn2_1", "property": "point defect", "of": {"defect": "Si on Ga's site", "site": ["Ga", "4b", 0.1172, 0.6782, 0.4955]}, "method": {"name": "r²SCAN supercell at one k-point, searched from several starting structures in PBEsol, corrected for its size, and set against HSE06's band edges", "program": "VASP 6.6.1, with our DFT code for the band edges and the permittivity, and pydefect 0.10.1 for the correction"}, "notes": ["Charges from +1 to −1 were calculated, in a supercell of 96 atoms whose images lie 10.5 Å apart. There, at one mean-value k-point, away from Γ, VASP relaxed twelve defect structures with PBEsol, and then, with r²SCAN, the best at each charge that the defect held. A relaxation stops, often at its first step in the second functional, once it is predicted to gain under 4 meV more in the first or 8 meV in the second, and that gain is counted. One that runs out of steps may have up to 50 meV left. The size correction (after Kumagai and Oba) uses a static permittivity of 10.8 to 15.2 by axis. Of two sites it is on the one that is lowest at a charge of +1, by 0.38 eV in PBEsol. Its other charges were started only there, and on another site its levels may differ.", "The remaining notes are on the crystal's structure and ground state.", "The gap in r²SCAN is typically 20 to 30% too narrow, by our tests."], "caution": "Some of these results are doubtful; see the notes after them.", "values": {"host_band_gap_eV": 4.58, "stable_charges": [1, 0], "transition_levels": [{"charges": "+1/0", "above_valence_band_eV": 4.55, "below_conduction_band_eV": 0.03, "kind": "shallow donor"}], "formation_energy_with_fermi_level_at_valence_band_top_eV": {"+1": -3.59, "0": 0.96, "-1": 5.97}, "formation_energy_with_fermi_level_in_mid_gap_eV": -1.3, "growth_for_these_energies": {"favours_the_defect": "most", "chemical_potentials_from_elements_at_0_K_eV": {"Si": -2.74, "Ga": -0.16}, "in_equilibrium_with": ["the phases into which the crystal would decompose, in its place", "solid Ba₂Ga₆O₁₁ from the Materials Project", "solid BaGa₁₂O₁₉ from the Materials Project", "solid GaO from our own calculations", "solid BaGa₂Si₂O₈ (structure by analogy)"]}}, "structure": {"cell": {"a": 13.109, "b": 5.237, "c": 4.985}, "sites": [["Ba", "2a", 0, 0.1772, 0], ["Ga", "4b", 0.1172, 0.6782, 0.4955], ["Ga", "4b", 0.249, 0.1871, 0.4841], ["O", "2a", 0, 0.8244, 0.3799], ["O", "4b", 0.1265, 0.7232, 0.8597], ["O", "4b", 0.1282, 0.3399, 0.4109], ["O", "4b", 0.2319, 0.8505, 0.3551]], "relaxed_in": "r²SCAN", "starting_structure": "a calculated one from the Alexandria database"}, "ground_state": {"method": "r²SCAN", "program": "our DFT code", "energy_above_hull_meV_per_atom": 37, "magnetic_order": "none"}, "notes_on_the_results": {"notes": ["Aligned by the mean electrostatic potential, HSE06's valence-band top lies 0.78 eV below r²SCAN's, and its conduction-band bottom 0.35 eV above r²SCAN's, whose gap is 3.45 eV with the supercell's settings. Unless it is said below, a deep level stays put while those edges move, so its depth changes by that edge's shift.", "The level (+1/0) is shallow: no deeper state of its electron was found by a search that began in PBEsol, and a hydrogen-like model with a calculated band mass of 0.36 free-electron masses binds it by roughly 0.031 eV. No negative state was found to be stable in the gap (though the crossing (+1/−1) lies only 0.20 eV inside the conduction band).", "At a charge of +1, it has 4 O at 1.62 to 1.67 Å, where Ga had 4 O at 1.81 to 1.89 Å.", "At a charge of −1 it or the atoms near it can rearrange, but the best such structure that was found misses being stable by 0.43 eV where it comes nearest: it has 4 O at 1.61 to 1.67 Å, where Ga had 4 O at 1.81 to 1.89 Å, and lies 0.4 Å off the site, and one Ga atom has moved 1.3 Å off its site.", "These energies put the crystal 31 meV per atom above its competing phases of other formulas, so it is taken as level with them, which narrows the chemical potentials' range or fixes them.", "At a charge of −1 the extra electrons spread widely from each of the search's usual starting structures that settled in PBEsol, whose conduction band lies too low. So four distorted starting structures were relaxed again at a k-point where that band lies 0.77 eV higher. The lowest structure that kept those electrons localised was relaxed in r²SCAN at the usual k-point, and kept them there too.", "O₂ is taken as no richer than at 1000 K and 1 bar, and all else is at 0 K. With the Fermi level less than 3.59 eV above the valence-band top its energy is below zero, so it would form until it had pushed the Fermi level back.", "Only the nearest neighbours are listed, so longer bonds may be left out. HSE06 often makes so wide a gap too narrow, by a few tenths of an eV or, in the widest, by over 2 eV, so levels may lie further from one edge or both than is given, and one just inside the true gap may be missed. The edges' error also passes into the formation energies of charged states, and of those with a shallow or localised carrier.", "The remaining notes are on the crystal's structure and ground state.", "The crystal lies 37 meV per atom above another structure of this formula, one built by analogy with a form of BaFe₄O₇, in space group P6_3/m."], "on_the_method": {"known_error": "Twenty donors' levels were 0.15 eV from measured ones on average, but the seven deeper than 0.1 eV were 0.4 off and the worst 1.4; formation energies were 0.5 eV off for Schottky and Frenkel pairs, nearly all in halides, and a like calculation of neutral oxygen vacancies was 0.8 eV off."}}, "run_times": {"this_property": ["Our DFT code, r²SCAN single point (24 atoms, 32 k-points): 17 s on 4 vCPUs (AMD EPYC).", "Our DFT code, HSE06 single point (24 atoms, 18 k-points): 84 s on 16 vCPUs (AMD EPYC).", "Our DFT code, r²SCAN single point with band energies (24 atoms, 64 k-points, bands at 4 k-points): 24 s on 4 vCPUs (AMD EPYC).", "Our DFT code, r²SCAN DFPT Γ-point phonons, permittivity and Born charges with their ground state (24 atoms, 32 k-points, further k-points of its own for the field's response): 2.0 min on 16 vCPUs (AMD EPYC).", "pydefect, finite-size charge corrections, 13 runs: 2 to 3 s each on 4 vCPUs (AMD EPYC), summing to 32 s.", "Its runs, timed or not, include those on the perfect crystal, and any on an element, but not those behind its hull of competing phases."]}}